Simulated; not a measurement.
{"formula": "AgCu2PuCl8", "space_group": "P-1", "property": "electric field gradients and quadrupole couplings", "method": {"name": "r²SCAN+U+rVV10 (U = 3 eV on Cu)", "program": "dft", "known_error": "In our tests on 74 crystals, none a known magnet or with a U, 83 quadrupole couplings lay typically 10% from the measured ones, but small ones can be far off, and in four salts with nearly degenerate d orbitals Fe's Mössbauer splittings were mostly 1.6 to 3 times too large."}, "notes": ["The gradients are for atoms at rest. Vzz is the tensor's principal value of largest size. A coupling is the size of eQVzz/h, for the isotope's tabulated quadrupole moment Q (Stone, IAEA, INDC(NDS)-0833, 2021). A site's number counts its element's sites in the structure's order.", "Spin–orbit coupling is left out, which can move the gradients at and beside Pu. In our tests it moved some heavy elements' by next to nothing, and Bi's in Bi₂Se₃ by over half.", "The remaining notes are on the crystal's structure and ground state.", "A partly filled 5f shell has several states in r²SCAN, and a calculation can end in one that is up to 0.1 eV per atom above the lowest, with another gap and another ranking of the magnetic orders.", "r²SCAN puts the filled 5f levels of plutonium too high and the empty ones too low, so the real gap may be much wider than r²SCAN's, as it was by 1.5 to 2 eV in our tests of three dioxides.", "r²SCAN+U+rVV10 can choose the wrong magnetic order, or give one to a crystal that really has none."], "caution": "Some of these results are doubtful; see the notes after them.", "structure": {"cell": {"a": 6.178, "b": 6.635, "c": 7.784, "alpha": 72.19, "beta": 89, "gamma": 74.71}, "sites": [["Ag", "1a", 0, 0, 0], ["Cu", "2i", 0.4345, 0.3702, 0.1722], ["Pu", "1b", 0, 0, 0.5], ["Cl", "2i", 0.0994, 0.2292, 0.6866], ["Cl", "2i", 0.0903, 0.2769, 0.1988], ["Cl", "2i", 0.4085, 0.7456, 0.5399], ["Cl", "2i", 0.4201, 0.7338, 0.064]], "relaxed_in": "r²SCAN+U+rVV10 (U = 3 eV on Cu)", "starting_structure": "a calculated one from the Alexandria database"}, "values": {"sites": {"Ag": {"Vzz_1e21_V_per_m2": 4.8, "asymmetry": 0.75}, "Cu": {"Vzz_1e21_V_per_m2": -7.83, "asymmetry": 0.27, "Vzz_axis": "at 79° to its shortest bond (to Cl)", "isotope": "63Cu", "quadrupole_coupling_size_MHz": 41.6, "highest_NQR_line_MHz": 21.1}, "Pu": {"Vzz_1e21_V_per_m2": null}, "Cl1": {"Vzz_1e21_V_per_m2": -6.53, "asymmetry": 0.58, "isotope": "35Cl", "quadrupole_coupling_size_MHz": 12.9, "highest_NQR_line_MHz": 6.8}, "Cl2": {"Vzz_1e21_V_per_m2": 6.62, "asymmetry": 0.5, "isotope": "35Cl", "quadrupole_coupling_size_MHz": 13.1, "highest_NQR_line_MHz": 6.81}, "Cl3": {"Vzz_1e21_V_per_m2": 7.78, "asymmetry": 0.88, "isotope": "35Cl", "quadrupole_coupling_size_MHz": 15.4, "highest_NQR_line_MHz": 8.63}, "Cl4": {"Vzz_1e21_V_per_m2": 12.7, "asymmetry": 0.59, "isotope": "35Cl", "quadrupole_coupling_size_MHz": 25.0, "highest_NQR_line_MHz": 13.2}}}, "ground_state": {"method": "r²SCAN+U+rVV10", "program": "dft", "energy_above_hull_meV_per_atom": 59, "magnetic_order": "ferrimagnetic", "kind_of_order_is_decided_in_this_method": false}, "notes_on_the_results": {"notes": ["In 10²¹ V/m², Vzz comes out as −24.0 (asymmetry 0.35) at Pu. That isn't given as a value, since the f shell may be partly filled, and this calculation can't be relied on for which of its orbitals are filled.", "By Löwdin's projections, Cu's d orbitals hold 9.67 electrons, and dxy + dx²−y² − (dxz + dyz)/2 − dz² is −0.26, with z along the axis of Vzz. These counts move charge from anions to cations, so they compare only between sites with like neighbours, and to about 0.03 electron. A positive imbalance makes Vzz more positive, but uneven p orbitals, which aren't counted, often outweigh it.", "The gradients are those of the magnetic state, whose order, uneven filling of the orbitals or slight distortion can give a site a gradient or an asymmetry that the structure's symmetry forbids. Where it makes a site's atoms differ, the largest is given. Vzz runs from +4.64 to +4.80 at Ag. An NQR line leaves out the hyperfine field of that order, which would split it.", "Where the asymmetry is near 1, Vzz's sign and axis say little.", "The remaining notes are on the crystal's structure and ground state.", "The crystal's relaxation moved far from the starting structure.", "The ground state's moments on plutonium are the spins alone, without the orbital moments that spin–orbit coupling brings. The real moments on plutonium, and their order, may be quite different, or they may vanish.", "The magnetic order is undecided, since the lowest states are too close to rank with confidence.", "The gap depends on the order: in r²SCAN+U+rVV10 and on the same k-points, another state, with opposed spins and no net moment, has a gap that is 0.17 eV wider.", "The electrons with a U may settle in several states, and this is the lowest that a search found in this cell."]}, "run_times": {"this_property": ["r²SCAN+U+rVV10 single point with electric field gradients (24 atoms, 72 k-points, spin-polarised): 5.4 min on 16 vCPUs (Intel Xeon).", "r²SCAN+U+rVV10 single point (24 atoms, 72 k-points, spin-polarised): 7.7 min on 16 vCPUs (Intel Xeon).", "Together these used 3.5 vCPU-hours."]}}